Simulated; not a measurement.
{"formula": "V2O5", "space_group": "C2/m", "property": "Seebeck coefficient against doping and temperature", "of": {"carriers": "holes"}, "method": {"name": "Boltzmann equation at a constant relaxation time, on HSE06's bands with spin–orbit coupling, as our own script fitted them to its levels and r²SCAN's", "program": "The DFT code and BoltzTraP2 26.3.1", "known_error": "In our only tests with gaps over 1 eV in r²SCAN, on three oxides and TiCoSb, whose gaps reach 2.2 eV, it fell short of all 14 measured coefficients, typically by a third."}, "notes": ["BoltzTraP2 interpolated the bands from 392 k-points that symmetry leaves distinct, and misses further points near the edges by about 1 meV.", "Each mass is that of one parabolic band with as many holes and the same conductivity or Seebeck coefficient.", "While one sign of carrier conducts, the coefficient depends on how the relaxation time changes with energy, and not on its length. The second set of values has scattering in proportion to the density of states, which in doped crystals missed measurements by more, nearly always falling short, and sometimes had the wrong sign.", "Doping only moves the Fermi level in the static crystal's bands, which is crude at 10²¹ per cm³. Phonon drag and polarons are left out, and whether the crystal can be so doped or so heated isn't calculated.", "The remaining notes are on the crystal's structure and ground state.", "The gap in r²SCAN+rVV10 is typically 20 to 30% too narrow, by our tests."], "caution": "Some of these results are doubtful; see the notes after them.", "values": {"net_doping_per_cm3": [1e+18, 1e+19, 1e+20, 1e+21], "seebeck_coefficient_microvolt_per_K": {"300 K": [737, 539, 343, 159], "600 K": [807, 609, 411, 214], "900 K": [841, 643, 444, 246]}, "seebeck_coefficient_with_scattering_by_density_of_states_microvolt_per_K": {"300 K": [677, 479, 286, 133], "600 K": [786, 588, 391, 203], "900 K": [827, 628, 430, 234]}, "seebeck_coefficient_by_axis_microvolt_per_K": {"best conducting": {"300 K": [738, 540, 344, 161], "600 K": [808, 610, 412, 214], "900 K": [839, 641, 442, 244]}, "second": {"300 K": [735, 536, 338, 142], "600 K": [791, 593, 394, 197], "900 K": [825, 626, 428, 231]}, "third": {"300 K": [719, 521, 325, 144], "600 K": [832, 635, 438, 253], "900 K": [924, 726, 529, 338]}}, "conductivity_over_relaxation_time_1e18_per_ohm_m_s": {"300 K": [0.011, 0.11, 1.1, 11], "600 K": [0.01, 0.1, 1.0, 9.7], "900 K": [0.0092, 0.092, 0.92, 9.0]}, "conductivity_over_relaxation_time_by_axis_1e18_per_ohm_m_s": {"best conducting": {"300 K": [0.03, 0.3, 3.0, 28], "600 K": [0.027, 0.27, 2.7, 26], "900 K": [0.024, 0.24, 2.4, 24]}, "second": {"300 K": [0.0032, 0.032, 0.32, 2.8], "600 K": [0.0026, 0.026, 0.25, 2.4], "900 K": [0.0022, 0.022, 0.22, 2.1]}, "third": {"300 K": [0.00099, 0.0098, 0.097, 0.84], "600 K": [0.00085, 0.0085, 0.085, 0.82], "900 K": [0.001, 0.01, 0.1, 1.0]}}, "fermi_level_below_the_valence_band_top_eV": {"300 K": [-0.16, -0.1, -0.03, 0.04], "600 K": [-0.37, -0.25, -0.13, 0.0], "900 K": [-0.6, -0.42, -0.24, -0.05]}, "conductivity_mass_in_electron_masses": {"300 K": [2.5, 2.5, 2.5, 2.6], "600 K": [2.8, 2.8, 2.8, 2.9], "900 K": [3.1, 3.1, 3.1, 3.1]}, "seebeck_mass_in_electron_masses": {"300 K": [6.6, 6.6, 6.7, 6.7], "600 K": [5.7, 5.7, 5.7, 5.4], "900 K": [4.9, 4.9, 4.9, 4.7]}, "highest_power_factor_over_relaxation_time_1e10_W_per_m_K2_s": {"300 K": 27, "600 K": 44, "900 K": 55}, "doping_at_that_power_factor_per_cm3": {"300 K": 1e+21, "600 K": 1e+21, "900 K": 1e+21}, "seebeck_coefficient_at_that_power_factor_microvolt_per_K": {"300 K": 159, "600 K": 214, "900 K": 246}, "gap_of_these_bands_eV": 3.14}, "structure": {"cell": {"a": 11.509, "b": 3.539, "c": 4.241, "beta": 90.38}, "sites": [["V", "4i", 0.1483, 0, 0.1091], ["O", "2a", 0, 0, 0], ["O", "4i", 0.1467, 0, 0.4811], ["O", "4i", 0.3186, 0, 0.9988]], "relaxed_in": "r²SCAN+rVV10", "starting_structure": "a calculated one from the Alexandria database"}, "ground_state": {"method": "r²SCAN+rVV10", "program": "dft", "energy_above_hull_meV_per_atom": 15, "magnetic_order": "none"}, "notes_on_the_results": {"notes": ["The bands are r²SCAN's, corrected by a fit to HSE06's own levels at 73 k-points. Near the edges the fit misses a point that is left out of it by about 3 meV, on average.", "The bands have a gap of 3.14 eV, against a gap of 1.91 eV in r²SCAN with spin–orbit coupling.", "Within 0.3 eV of their top, the valence bands have maxima at the zone-boundary point k = (1, 0, −0.5) (one valley) and at a point near k = (0.01, 0.45, −0.5) (2 valleys, 0.15 eV lower). Here k is in the reciprocal axes of the conventional cell. Valleys with a barrier of under 15 meV between them count as one.", "The values without an axis are for grains of all orientations side by side. In so low a symmetry the axes are the conductivity's principal ones, which are found anew at each doping and temperature. It can conduct under 5% as well along the third as it does at best, so the coefficient there is of little use.", "The highest power factor is sought among the dopings of 10¹⁷ to 10²¹ per cm³ that give the coefficient the carriers' own sign, and leave the Fermi level within 0.5 eV of the gap. At 300, 600 and 900 K it is still rising at one of those limits.", "The remaining notes are on the crystal's structure and ground state.", "The crystal's relaxation moved far from the starting structure.", "The crystal's relaxation began in space group P-1 with 14 atoms in the primitive cell, and ended within 0.03 Å of the higher symmetry of space group C2/m.", "The crystal lies 15 meV per atom above another structure of this formula, one from our own calculations in space group P4/n."]}, "run_times": {"this_property": ["r²SCAN single point, 2 runs (7 atoms): 6 s (120 k-points) and 8 s (480 k-points) on 4 vCPUs (AMD EPYC).", "r²SCAN single point with band energies, 2 runs (7 atoms, 120 k-points): 7 s (bands at 18 k-points) and 8 s (bands at 165 k-points) on 4 vCPUs (AMD EPYC).", "r²SCAN+SOC single point with band energies, 5 runs (7 atoms, 120 k-points): from 6 s (bands at 25 k-points) to 13 s (bands at 137 k-points) on 16 vCPUs, summing to 47 s.", "Gaussian-process model of a hybrid's correction to the bands, 3 runs: 1 to 2 s each on 4 vCPUs (Intel Xeon), summing to 5 s.", "HSE06+SOC single point with band energies, 2 runs (7 atoms, 72 k-points, light settings): 34 s (bands at 20 k-points) and 37 s (bands at 28 k-points) on 16 vCPUs (AMD EPYC).", "BoltzTraP2, band interpolation and Boltzmann transport (7 atoms, 5 bands, 392 irreducible k-points): 7 s on 4 vCPUs (Intel Xeon).", "BoltzTraP2, band interpolation and search for valleys (7 atoms, 5 bands, 392 irreducible k-points): 3 s on 4 vCPUs (Intel Xeon).", "Together these used 34 vCPU-minutes."]}}